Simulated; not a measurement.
{"formula": "BiRuO4", "space_group": "C2/c", "property": "orbital make-up of the electronic states", "method": {"name": "r²SCAN, with Löwdin's projections of the states", "program": "our DFT code", "known_error": "In our tests on 61 crystals, our DFT code and VASP agreed within 0.05 eV on a centre and 1 point on a share nine times in ten, but another choice of orbitals often changes a share by 10 to 60% of itself, and typically moves a centre by 0.1 eV, or by 0.3 for an early metal's d and 0.7 for a metal's p."}, "notes": ["Our DFT code projects the states on free atoms' orbitals, made orthogonal by Löwdin's method, and our own script averages over energy, so counts and shares are approximate.", "A shell's centre is the mean energy of the middle 80% of its filled states, over all its element's atoms, and its marks are the means around their 10% and 90% points. Its count includes its share of the bonds, so a formally empty shell has one too.", "What a shell has below the lowest energy that is counted, as in the 2s bands of N, O and F, is left out, so its count can be short.", "Energies are from the valence-band top, and states are counted down to −12 eV, or −17 for Bi 6s. A shell may have gaps between its marks, so its centre is a mean and needn't be a level. Weight in a distant band can pull a mark far out, and the centre too.", "The shares of the highest filled and the lowest empty state are means over any states that are degenerate with them. Those within 0.3 eV can differ, since a flatter band nearby can outweigh that state.", "The rest of the states lies in shells that aren't named, such as most elements' outer s, or in no orbital, as between the atoms. Most metals' empty p shells aren't projected on, so their neighbours' counts and shares take in part of that weight.", "These states are calculated without spin–orbit coupling, which would split Bi 6p.", "The remaining notes are on the crystal's structure and ground state.", "The magnetic orders were compared without spin–orbit coupling, which is strong on Ru, and can change which is lowest.", "r²SCAN can choose the wrong magnetic order, or give one to a crystal that really has none."], "caution": "The crystal's structure or ground state is in some doubt; see the notes after the results.", "values": {"filled_shells": {"Bi 6s": {"electrons_per_atom": 1.7, "centre_eV": -9.01, "lower_mark_eV": -11.1, "upper_mark_eV": -2.6}, "Bi 6p": {"electrons_per_atom": 1.3, "centre_eV": -4.47, "lower_mark_eV": -6.9, "upper_mark_eV": -1.7}, "Ru 4d": {"electrons_per_atom": 5.6, "centre_eV": -4.45, "lower_mark_eV": -7.1, "upper_mark_eV": -0.8}, "O 2p": {"electrons_per_atom": 4.9, "centre_eV": -3.67, "lower_mark_eV": -6.8, "upper_mark_eV": -1.4}}, "shares_within_0.3_eV_of_the_valence_band_top_percent": {"O 2p": 58, "Ru 4d": 33, "Bi 6s": 4, "Bi 6p": 3, "the rest": 2}, "shares_within_0.3_eV_of_the_conduction_band_bottom_percent": {"Ru 4d": 63, "O 2p": 27, "Bi 6p": 6, "Bi 6s": 1, "the rest": 3}, "shares_of_the_highest_filled_state_percent": {"O 2p": 62, "Ru 4d": 27, "Bi 6s": 6, "Bi 6p": 3, "the rest": 2}, "shares_of_the_lowest_empty_state_percent": {"Ru 4d": 67, "O 2p": 22, "Bi 6p": 6, "the rest": 5}}, "structure": {"cell": {"a": 11.837, "b": 4.838, "c": 5.386, "beta": 105.18}, "sites": [["Bi", "4e", 0, 0.2546, 0.25], ["Ru", "4c", 0.25, 0.25, 0], ["O", "8f", 0.0964, 0.4055, 0.9605], ["O", "8f", 0.1914, 0.0446, 0.6802]], "relaxed_in": "r²SCAN", "starting_structure": "a calculated one from the Open Quantum Materials Database"}, "ground_state": {"method": "r²SCAN", "program": "our DFT code", "energy_above_hull_meV_per_atom": 0, "magnetic_order": "antiferromagnetic"}, "notes_on_the_results": {"notes": ["The remaining notes are on the crystal's structure and ground state.", "Without a U, the gap in r²SCAN of a compound with moments on an open d shell can be several times too narrow."]}, "run_times": {"this_property": ["Our DFT code, r²SCAN single point with density of states (12 atoms, 294 k-points, 1,859-point k-mesh for the density of states, spin-polarised): 1.7 min on 16 vCPUs (AMD EPYC)."]}}